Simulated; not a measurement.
{"formula": "ScFe2Si2", "space_group": "I4/mmm", "property": "relaxed structure and formation energy", "method": {"name": "r²SCAN", "program": "dft", "known_error": "On magnetic metals in our tests, it missed measured formation enthalpies by 0.08 eV per atom and volumes by 2% on average. Its competing phases and elements may have used any of our builds. Put on one zero, their energies agreed within 0.13 meV per atom in nine of ten, but about one magnetic run in fifty ended in another state."}, "notes": ["A learned potential took the relaxation's first steps, and DFT finished it. No distortion of lower symmetry was looked for, except any that an order of spins or orbitals brings, so the crystal may be unstable against one.", "The hull is built from a list of measured and predicted phases of these elements, in the same method. Most of those were relaxed by a learned potential and then loosely by DFT, which in a few left the potential's cell as it was.", "In our tests the cohesive energies of 22 transition metals missed by 0.4 eV per atom on average, and a compound carries its elements' errors in proportion.", "The states at the Fermi level are averaged over about 0.1 eV.", "The formation energy is relative to hcp Sc (ferromagnetic in r²SCAN, unlike the real metal; the moments lower that metal by about 40 meV per Sc atom), ferromagnetic bcc Fe and diamond Si.", "r²SCAN puts the magnetic metals Cr, Fe and Co too low in energy beside many of their compounds, so one that has been made can seem unstable, most of all where that element is among its competing phases. In our tests, the formation energies of CoSb, Co₂P, Zr₂Co, HfCo₂, FeGe, FeSi and Cr₃Si lay about 0.1 to 0.2 eV per atom above measured ones, but those of Pt's alloys with Cr or Fe (CrPt₃, FePt, FePt₃ and Fe₃Pt) lay about as far below.", "r²SCAN can give a metal moments that are too large, or that the real one lacks, and can choose the wrong order."], "values": {"formation_energy_eV_per_atom": -0.538, "energy_above_hull_meV_per_atom": 30, "cohesive_energy_eV_per_atom": 5.08, "band_gap_eV": 0.0, "states_at_fermi_level_per_eV_per_atom": 0.35, "unenhanced_sommerfeld_coefficient_mJ_per_K2_per_mol_of_atoms": 0.82, "density_g_per_cm3": 4.92, "volume_Å3_per_atom": 14.37, "magnetic_order": "ferromagnetic", "kind_of_order_is_decided_in_this_method": true, "net_moment_μB_per_formula_unit": 4.86, "dimensions_of_bonding": 3, "is_polar": false, "nearest_neighbours_Å": {"Si–Si": 2.3, "Fe–Si": 2.36, "Sc–Si": 2.86}, "neighbours": {"Sc": "8 Si at 2.86 Å and 8 Fe at 3.21 Å", "Fe": "4 Si at 2.36 Å, 4 Fe at 2.62 Å and 4 Sc at 3.21 Å [distorted cuboctahedron]", "Si": "1 Si at 2.30 Å, 4 Fe at 2.36 Å and 4 Sc at 2.86 Å"}, "shortest_distances_of_other_pairs_Å": {"Sc–Sc": 3.71}, "lowest_mixture_of_other_formulas": [{"formula": "ScFe3Si2", "space_group": "P6/mmm", "share_of_atoms": 0.6, "formation_energy_eV_per_atom": -0.468, "structure_is_from": "Alexandria"}, {"formula": "Sc2Fe3Si5", "space_group": "P4/mnc", "share_of_atoms": 0.333, "formation_energy_eV_per_atom": -0.549, "structure_is_from": "the Materials Project"}, {"formula": "ScSi", "space_group": "Cmcm", "share_of_atoms": 0.067, "formation_energy_eV_per_atom": -0.87, "structure_is_from": "the Materials Project"}], "energy_above_that_mixture_meV_per_atom": -16}, "measured": ["Measured on ScFe2Si2 (Pbcm): volume 13.44 Å³/atom (diffraction)."], "structure": {"cell": {"a": 3.705, "c": 10.472}, "sites": [["Sc", "2a", 0, 0, 0], ["Fe", "4d", 0, 0.5, 0.25], ["Si", "4e", 0, 0, 0.3903]], "relaxed_in": "r²SCAN", "before_relaxation": {"source": "a calculated one from the Alexandria database", "space_group": "I4/mmm", "cell": {"a": 3.83, "c": 9.509}, "sites": [["Sc", "2a", 0, 0, 0], ["Fe", "4d", 0, 0.5, 0.25], ["Si", "4e", 0, 0, 0.3741]]}}, "notes_on_the_results": {"notes": ["The crystal lies 30 meV per atom above another structure of this formula, a measured one (COD 8104171) in space group Pbcm. That structure has a formation energy of −0.567 eV per atom and 13.2 Å³ per atom, and is listed with 20 atoms in its primitive cell. On its own mesh of k-points, that structure's gap is 0.2 eV in r²SCAN (a full calculation may find another magnetic order, and a gap that differs by about 1 eV)."]}, "run_times": {"relaxation_and_ground_state": ["The learned potential PET-OMat, first guess at the structure, which DFT may not use (5 atoms): 8 s on 4 vCPUs (AMD EPYC).", "r²SCAN single point, 14 runs: from 6 s (5 atoms, 800 k-points, light settings) to 28 s (10 atoms, 392 k-points, spin-polarised, light settings) on 4 vCPUs, summing to 2.9 min.", "r²SCAN single point, 8 runs (spin-polarised): from 10 s (10 atoms, 400 k-points, light settings) to 46 s (20 atoms, 507 k-points) on 16 vCPUs, summing to 2.6 min.", "r²SCAN relaxation, 4 runs (5 atoms): from 16 s (512 k-points, spin-polarised, 3 steps) to 32 s (576 k-points, spin-polarised, 8 steps) on 4 vCPUs (Intel Xeon), summing to 82 s.", "r²SCAN relaxation, 2 runs (spin-polarised): 12 s (10 atoms, 256 k-points, 7 steps) and 19 s (20 atoms, 128 k-points, 4 steps) on 16 vCPUs.", "r²SCAN single point with band energies (5 atoms, 1,200 k-points, bands at 284 k-points, spin-polarised): 8 s on 16 vCPUs (AMD EPYC).", "Together these used 69 vCPU-minutes."]}}